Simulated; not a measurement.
{"formula": "CaBiPuO6", "space_group": "P-31c", "property": "effective masses", "method": {"name": "r²SCAN without spin–orbit coupling or phonons, as the bare bands' conductivity masses, averaged over each edge's carriers at 300 K", "program": "The DFT code and BoltzTraP2 26.3.1"}, "notes": ["A carrier's mass is the harmonic mean over directions.", "The distance to the next band is the least at one k-point, among the states within 0.1 eV of the edge.", "A density-of-states mass is that of one band with both spins which would hold as many carriers.", "The moments are held in their order, which a real crystal may have lost at 300 K. Another order, even of nearly the same energy, can halve or double a heavy mass.", "Values are capped at 50 mₑ. A heavier mass is only rough, and the interpolation's noise can make it far too light.", "In reality an actinide's 5f bands are much changed by spin–orbit coupling and by correlation, which are left out, so the figures for any edge that is made of them are only a rough guide.", "Coordinates of k are in the reciprocal axes of the conventional cell.", "The remaining notes are on the crystal's structure and ground state.", "A partly filled 5f shell has several states in r²SCAN, and a calculation can end in one that is up to 0.1 eV per atom above the lowest, with another gap and another ranking of the magnetic orders.", "r²SCAN puts the filled 5f levels of plutonium too high and the empty ones too low, so the real gap may be much wider than r²SCAN's, as it was by 1.5 to 2 eV in our tests of three dioxides.", "With spin–orbit coupling a gap in r²SCAN is usually too narrow, so it needn't be nearer the real one than the gap without.", "r²SCAN can choose the wrong magnetic order, or give one to a crystal that really has none."], "caution": "Some of these results are doubtful; see the notes after them.", "structure": {"cell": {"a": 5.812, "c": 9.355}, "sites": [["Ca", "2b", 0, 0, 0], ["Bi", "2c", "1/3", "2/3", 0.25], ["Pu", "2d", "2/3", "1/3", 0.25], ["O", "12i", 0.0427, 0.376, 0.6338]], "relaxed_in": "r²SCAN", "starting_structure": "a calculated one from the Alexandria database"}, "values": {"electron_mass_mₑ": 18, "electron_masses_by_direction_mₑ": {"in the ab plane": 13, "along c": "over 50"}, "electron_density_of_states_mass_mₑ": 19, "effective_density_of_conduction_states_at_300_K_per_cm3": 2.1e+21, "conduction_bottom_at": "near k = (0.46, 0.08, 0.13)", "distance_to_the_next_conduction_band_of_its_spin_eV": 0.0, "distance_to_the_conduction_bottom_of_the_other_spin_eV": 0.19, "hole_mass_mₑ": 4.3, "hole_masses_by_direction_mₑ": {"in the ab plane": 3.5, "along c": 9.1}, "hole_density_of_states_mass_mₑ": 7.1, "effective_density_of_valence_states_at_300_K_per_cm3": 4.8e+20, "valence_top_at": "near k = (0.46, 0.08, 0.13)", "distance_to_the_next_valence_band_of_its_spin_eV": 0.0, "distance_to_the_valence_top_of_the_other_spin_eV": 0.05}, "ground_state": {"method": "r²SCAN", "program": "dft", "energy_above_hull_meV_per_atom": 83, "magnetic_order": "ferromagnetic", "kind_of_order_is_decided_in_this_method": false}, "notes_on_the_results": {"notes": ["Electrons, whose edge lies at a point near k = (0.46, 0.08, 0.13): 13.3 mₑ in the ab plane and 59 along c, with a harmonic mean of 17.9. Their density-of-states mass, that of one band with both spins which would hold as many carriers as all their valleys do, is 19.2 mₑ. At the edge's own wavevector, the next band of its spin lies 0.02 eV higher. Among the states within 0.1 eV of the edge, that vertical distance falls to zero. The other spin's edge lies about 0.19 eV higher.", "HSE06 puts the conduction bottom at M, so the electrons' masses may differ from these.", "HSE06 puts the valence top at M, so the holes' masses may differ from these.", "The remaining notes are on the crystal's structure and ground state.", "The ground state's moments on plutonium are the spins alone, without the orbital moments that spin–orbit coupling brings. The real moments on plutonium, and their order, may be quite different, or they may vanish.", "The magnetic order is undecided, since the lowest states are too close to rank with confidence."], "on_the_method": {"known_error": "We have no test on magnets or on bands as narrow as its electrons' and holes', whose masses depend strongly on the functional, and whose real carriers often hop as small polarons."}}, "run_times": {"this_property": ["r²SCAN single point with band energies, 6 runs (18 atoms, 192 k-points, spin-polarised): from 33 s (bands at 32 k-points) to 2.0 min (bands at 320 k-points) on 16 vCPUs (Intel Xeon), summing to 6.8 min.", "BoltzTraP2, band interpolation and Boltzmann transport (18 atoms, 21 bands, 212 irreducible k-points): 13 s on 4 vCPUs (AMD EPYC).", "Together these used 1.8 vCPU-hours."]}}